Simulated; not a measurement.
{"material": "amorphous Sn₆₄W₂₀Al₁₆ oxide", "nominal_atomic_percent": {"Al": 5.13, "O": 67.95, "Sn": 20.51, "W": 6.41}, "how_its_cells_were_made": "The learned potential PET-MAD-S 1.6 cooled 6 melts of about 100 atoms (starting temperature 3300 to 3800 K) at 72 to 85 K/ps, with its pressure corrected to DFT's, to 45% of their starting temperature, and then to 300 K in a few ps. VASP, in r²SCAN+rVV10 without spin, then relaxed each glass's atoms and volume at 0 K. Springs kept the hot anions from pairing. So fast a quench leaves more disorder than a real glass has, and the composition may really crystallise or unmix.", "cell": "Number 3 of 6. One cell's values scatter about the glass's.", "atoms_in_the_cell": {"Al": 6, "O": 69, "Sn": 21, "W": 6}, "structure": {"method": "A learned potential's quench, last relaxed in r²SCAN+rVV10 by our DFT code.", "cubic_cell_side_angstrom": 11.059, "positions_angstrom": {"Al": [[6.12, 3.42, 1.97], [4.47, 1.15, 4.07], [8.16, 4.83, 3.17], [1.07, 10.59, 8.72], [10.76, 5.06, 10.59], [5.94, 2.5, 8.89]], "O": [[4.49, 2.48, 9.81], [1.03, 10.15, 3.34], [9.25, 1.27, 0.25], [2.01, 2.52, 7.05], [2.15, 9.05, 0.9], [8.8, 5.81, 7.28], [4.28, 8.15, 9.63], [7.51, 5.49, 4.73], [8.6, 0.33, 2.83], [5.03, 4.34, 5.3], [5.42, 4.41, 0.43], [8.16, 3.13, 6.57], [1.36, 10.08, 7.11], [5.32, 4.93, 2.84], [2.48, 8.48, 4.75], [6.97, 9.4, 1.79], [5.34, 2.84, 7.23], [8.49, 6.7, 2.58], [7.71, 4.41, 1.48], [9.84, 7.8, 8.59], [2.28, 4.59, 5.68], [4.91, 0.39, 7.88], [2.95, 5.87, 3.22], [10.07, 2.72, 2.34], [6.2, 9.44, 4.59], [9.82, 2.36, 8.66], [0.31, 7.26, 3.49], [3.83, 10.93, 5.25], [9.07, 5.17, 10.15], [2.4, 4.09, 8.98], [3.27, 2.37, 4.72], [9.88, 5.12, 3.78], [7.02, 3.97, 9.22], [2.3, 7.11, 8.27], [3.85, 6.58, 5.92], [1.61, 1.11, 1.47], [10.18, 7.72, 0.82], [0.91, 1.0, 5.07], [10.93, 5.19, 1.37], [10.7, 10.22, 0.86], [8.8, 7.99, 5.76], [7.13, 1.25, 8.92], [10.89, 4.67, 8.48], [2.91, 10.51, 9.57], [3.32, 6.15, 0.21], [4.66, 10.88, 2.82], [6.85, 1.94, 1.26], [1.18, 1.09, 9.46], [10.25, 10.53, 8.89], [7.44, 3.16, 3.54], [6.32, 6.86, 0.72], [0.33, 6.53, 6.1], [5.38, 7.42, 3.5], [0.68, 6.46, 10.17], [4.53, 5.26, 8.45], [7.07, 9.7, 7.52], [10.78, 3.43, 5.8], [6.19, 7.0, 6.85], [1.39, 3.49, 3.5], [0.99, 9.01, 9.66], [4.45, 8.49, 1.62], [7.18, 7.29, 9.44], [5.62, 10.2, 10.44], [4.39, 9.12, 7.35], [6.01, 1.13, 5.09], [2.76, 3.7, 1.29], [4.83, 2.46, 2.83], [8.33, 9.74, 10.4], [0.39, 3.44, 10.76]], "Sn": [[6.6, 3.01, 5.48], [6.75, 8.63, 10.92], [3.68, 4.1, 10.53], [8.8, 4.04, 8.21], [4.55, 6.47, 1.81], [7.16, 5.3, 10.76], [5.68, 10.46, 6.23], [5.69, 6.25, 5.05], [10.14, 8.95, 10.24], [3.51, 3.89, 3.38], [1.95, 10.26, 5.31], [7.94, 7.87, 7.57], [0.36, 6.61, 8.11], [2.04, 6.6, 4.9], [0.81, 2.82, 8.81], [0.84, 3.04, 1.59], [4.34, 7.12, 7.8], [9.42, 6.18, 5.41], [8.85, 0.71, 9.45], [3.65, 3.93, 7.15], [2.36, 7.69, 10.34]], "W": [[10.25, 6.64, 2.27], [1.21, 10.41, 1.62], [4.49, 10.13, 9.02], [8.55, 1.72, 1.86], [5.55, 9.32, 2.87], [1.22, 2.75, 5.3]]}}, "density": {"method": "The volume that VASP's r²SCAN+rVV10 gave after the learned potential's quench.", "known_error": "It was 4% from the measured density (root mean square) in 45 oxide glasses and dense films.", "g_per_cm3": 5.97}, "thermal_conductivity": {"method": "Calculated by the harmonic theory of Allen and Feldman, in r²SCAN+rVV10 without spin, by our plane-wave PAW DFT code. That relaxed the cell's atoms again at its volume, to 0.003 eV/Å, and found its force constants by perturbation theory, at 500 eV and Γ. They were interpolated to 4×4×4 wavevectors, with the long-ranged forces of the Born charges. A mode's diffusivity sums its couplings to the others by the heat flux, and we gave that sum's delta function a Gaussian's standard deviation of 1.1 meV, which is four spacings of the lower half of the modes. The modes have Bose–Einstein statistics, and the structure is frozen at every temperature. Anharmonicity, the long free paths of sound waves, any electrons' heat and a film's interfaces are left out.", "known_error": "It usually reads low, and it failed its check on films. For about 55 bulk oxide glasses at room temperature, it gave a median 0.8 of the measured value, and 0.65 to 1.1 for eight in ten. About a quarter of those were measured as diffusivities, which we multiplied by our own heat capacities. For 19 oxide and nitride films the median was 0.8 too, but that range was 0.5 to 1.6, and it predicted the changes between one laboratory's films no better than assuming none. In–Zn and In–Ga–Zn oxides read 0.45 to 0.75, and no oxide of Hf or Zr could be checked. Other temperatures are nearly unchecked, and the cold values can be much lower still, as Si₃N₄'s was at 100 K.", "at_300_k_w_per_m_k": 0.669, "along_x_y_and_z_at_300_k_w_per_m_k": [0.636, 0.645, 0.725], "by_temperature_w_per_m_k": {"100 K": 0.369, "150 K": 0.487, "200 K": 0.568, "250 K": 0.626, "300 K": 0.669, "400 K": 0.724, "500 K": 0.756, "600 K": 0.775}}, "dielectric_response": {"method": "Perturbation theory in r²SCAN+rVV10 by our DFT code, on a shifted 2×2×2 mesh, with the ions' part from the harmonic modes at Γ. One soft mode can dominate that part in a cell.", "known_error": "These weren't themselves checked against measurements. In 356 oxide cells both constants were a median 2% above those of a method in VASP, whose static constant erred by about 25% against measured oxides. That one was 1.6 to 1.8 times too high for five of nine films with much La or Zr, and only 0.4 to 0.6 of the four highest measured constants, those of Nb₂O₅, SrTa₂O₆, LaLuO₃ and a bismuth borate.", "electronic_dielectric_constant": 3.85, "static_dielectric_constant": 14.5, "mean_born_charges_e": {"Al": 3.0, "O": -1.95, "Sn": 4.19, "W": 4.75}}, "run_times": ["r²SCAN+rVV10 relaxation, perturbation theory with a field and Allen–Feldman sums in our DFT code (102 atoms): 659 s on 16 vCPUs (AMD EPYC)."]}